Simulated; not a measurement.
{"formula": "Y12Ni6Pb", "space_group": "Im-3", "property": "a calculation that gave no result", "of": {"calculation": "magnetocrystalline anisotropy", "settings": {"functional": "r2SCAN", "self-consistent": false}}, "method": {"name": "magnetocrystalline anisotropy, for the crystal as relaxed in r²SCAN", "program": "dft"}, "caution": "The crystal's structure or ground state is in some doubt; see the notes after the results.", "structure": {"cell": {"a": 9.753}, "sites": [["Y", "24g", 0, 0.1895, 0.3053], ["Ni", "12e", 0.1199, 0, 0.5], ["Pb", "2a", 0, 0, 0]], "relaxed_in": "r²SCAN", "starting_structure": "a calculated one from the Materials Project"}, "ground_state": {"method": "r²SCAN", "program": "dft", "energy_above_hull_meV_per_atom": 0, "magnetic_order": "ferromagnetic", "kind_of_order_is_decided_in_this_method": false}, "notes_on_the_results": {"notes": ["No orbital moments are given, since the spins' response to spin–orbit coupling could not be solved. By its cubic symmetry the crystal has no anisotropy of second order.", "The remaining notes are on the crystal's structure and ground state.", "The magnetic order is undecided, since a rougher run with opposed spins, which are slight within the atomic spheres, ended near or below parallel spins and wasn't followed up. DFT often gives a metal weak moments that the real one lacks, so this one's may not be real."]}, "run_times": {"this_calculation": ["r²SCAN single point with force-theorem magnetic anisotropy, stopped by an error (19 atoms, 5×5×5 k-mesh, spin-polarised): 66 s on 16 vCPUs (AMD EPYC)."]}}